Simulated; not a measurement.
{"formula": "KAg2Zn2Cl7", "space_group": "R32", "property": "relaxed structure and formation energy", "method": {"name": "r²SCAN+rVV10", "program": "dft"}, "notes": ["A learned potential took the relaxation's first steps, and DFT finished it. No distortion of lower symmetry was looked for, except any that an order of spins or orbitals brings, so the crystal may be unstable against one.", "The hull is built from a list of measured and predicted phases of these elements, in the same method. Most of those were relaxed by a learned potential and then loosely by DFT, which in a few left the potential's cell as it was.", "In our tests the cohesive energies of 22 transition metals missed by 0.4 eV per atom on average, and a compound carries its elements' errors in proportion.", "A label such as Cl1 counts that element's sites, in the structure's order.", "The formation energy is relative to bcc K, fcc Ag, hcp Zn and Cl₂ molecules.", "Our list of phases has no other structure of this formula, so none was compared.", "r²SCAN+rVV10 puts Cu's and Ag's filled d levels too high, so such a compound's gap is typically 1 to 2 eV too narrow, and can close."], "values": {"formation_energy_eV_per_atom": -1.207, "energy_above_hull_meV_per_atom": 124, "cohesive_energy_eV_per_atom": 2.86, "band_gap_eV": 3.53, "gap_is_direct": true, "least_direct_gap_eV": 3.53, "density_g_per_cm3": 2.54, "volume_Å3_per_atom": 34.47, "magnetic_order": "none", "dimensions_of_bonding": 3, "is_polar": false, "nearest_neighbours_Å": {"Zn–Cl": 2.25, "Ag–Cl": 2.49, "K–Cl": 3.06}, "neighbours": {"K": "6 Cl at 3.06 Å [KCl₆ trigonal prism]", "Ag": "3 Cl at 2.49 Å [AgCl₃ trigonal plane]", "Zn": "4 Cl (3 at 2.25 and 1 at 2.28 Å) [ZnCl₄ tetrahedron]", "Cl1": "2 Zn at 2.28 Å (180° apart)", "Cl2": "1 Zn at 2.25 Å, 1 Ag at 2.49 Å (Zn–Cl–Ag 116°) and 1 K at 3.06 Å"}, "lowest_mixture_of_other_formulas": [{"formula": "ZnCl2", "space_group": "P4_2/nmc", "share_of_atoms": 0.375, "formation_energy_eV_per_atom": -1.424, "structure_is_from": "the Materials Project"}, {"formula": "AgCl", "space_group": "Fm-3m", "share_of_atoms": 0.333, "formation_energy_eV_per_atom": -0.673, "structure_is_from": "the Materials Project"}, {"formula": "K2ZnCl4", "space_group": "Pna2_1", "share_of_atoms": 0.292, "formation_energy_eV_per_atom": -1.967}], "energy_above_that_mixture_meV_per_atom": 124}, "structure": {"cell": {"a": 6.887, "c": 30.216}, "sites": [["K", "3a", 0, 0, 0], ["Ag", "6c", 0, 0, 0.2622], ["Zn", "6c", 0, 0, 0.4246], ["Cl", "3b", 0, 0, 0.5], ["Cl", "18f", 0.0117, 0.3674, 0.2653]], "relaxed_in": "r²SCAN+rVV10", "before_relaxation": {"source": "a calculated one from the Alexandria database", "space_group": "R32", "cell": {"a": 7.02, "c": 30.986}, "sites": [["K", "3a", 0, 0, 0], ["Ag", "6c", 0, 0, 0.258], ["Zn", "6c", 0, 0, 0.4254], ["Cl", "3b", 0, 0, 0.5], ["Cl", "18f", 0.0161, 0.3658, 0.2642]]}}, "notes_on_the_results": {"notes": ["Through its 3 Cl, Ag shares corners with 3 Zn. Through its 4 Cl, Zn shares corners with 3 Ag and 1 Zn (Zn–Cl–Zn 180°). That count leaves out K.", "No moments survive from a start with parallel spins.", "The band gap is direct, at Γ. The valence bands are as high at the zone-boundary point k = (0, 0, 1.5), to within 0.01 eV. Here k is in the reciprocal axes of the conventional cell."], "on_the_method": {"known_error": "On compounds with a large volume per atom in our tests, it missed measured formation enthalpies by 0.06 eV per atom and volumes by 1.7% on average. Its competing phases and elements may have used any of our builds. Put on one zero, their energies agreed within 0.13 meV per atom in nine of ten, but about one magnetic run in fifty ended in another state."}}, "run_times": {"relaxation_and_ground_state": ["The learned potential PET-MAD, first guess at the structure, which DFT may not use (12 atoms): 13 s on 4 vCPUs (AMD EPYC).", "r²SCAN+rVV10 single point, 2 runs (12 atoms): 22 s (25 k-points, spin-polarised) and 25 s (108 k-points) on 4 vCPUs (Intel Xeon).", "r²SCAN+rVV10 relaxation (12 atoms, 25 k-points, 9 steps): 42 s on 4 vCPUs (Intel Xeon).", "r²SCAN+rVV10 single point with band energies (12 atoms, 25 k-points, bands at 40 k-points): 17 s on 16 vCPUs (Intel Xeon).", "r²SCAN+rVV10 single point with band energies (12 atoms, 25 k-points, bands at 6 k-points): 19 s on 4 vCPUs (Intel Xeon).", "Together these used 13 vCPU-minutes."]}}